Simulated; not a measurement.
{"formula": "Ba2Pt2Al", "space_group": "R-3m", "property": "relaxed structure and formation energy", "method": {"name": "r²SCAN+rVV10", "program": "our DFT code", "known_error": "On layered crystals in our tests, it missed measured formation enthalpies by 0.08 eV per atom and volumes by 1.9% on average. Its competing phases and elements may have used any of our builds. Put on one zero, their energies agreed within 0.13 meV per atom in nine of ten, but about one magnetic run in fifty ended in another state."}, "notes": ["The values with spin–orbit coupling rest on a further run, with no atom moved and the spins started along c. All the others leave it out. In our tests on six compounds, our DFT code and VASP differed by 0.01 eV per atom on average in the coupling's effect on the formation energy.", "The hull is built from a list of measured and predicted phases of these elements, in the same method. Most of those were relaxed by a learned potential and then loosely by DFT, which in a few left the potential's cell as it was.", "In our tests the cohesive energies of 22 transition metals missed by 0.4 eV per atom on average, and a compound carries its elements' errors in proportion.", "The states at the Fermi level are averaged over about 0.1 eV.", "The formation energy is relative to bcc Ba, fcc Pt and fcc Al."], "caution": "Some of these results are doubtful; see the notes after them.", "structure": {"cell": {"a": 4.348, "c": 29.051}, "sites": [["Ba", "6c", 0, 0, 0.4258], ["Pt", "6c", 0, 0, 0.311], ["Al", "3a", 0, 0, 0]], "relaxed_in": "r²SCAN+rVV10", "before_relaxation": {"source": "a calculated one from the Alexandria database", "space_group": "R-3m", "cell": {"a": 4.403, "c": 30.114}, "sites": [["Ba", "6c", 0, 0, 0.423], ["Pt", "6c", 0, 0, 0.3115], ["Al", "3a", 0, 0, 0]]}}, "values": {"formation_energy_eV_per_atom": -0.811, "energy_above_hull_meV_per_atom": 61, "cohesive_energy_eV_per_atom": 4.9, "band_gap_eV": 0.0, "states_at_fermi_level_per_eV_per_atom": 0.55, "unenhanced_sommerfeld_coefficient_mJ_per_K2_per_mol_of_atoms": 1.29, "density_g_per_cm3": 7.25, "volume_Å3_per_atom": 31.7, "magnetic_order": "ferromagnetic", "kind_of_order_is_decided_in_this_method": false, "net_moment_μB_per_formula_unit": 0.69, "formation_energy_with_spin_orbit_eV_per_atom": -0.783, "band_gap_with_spin_orbit_eV": 0.0, "states_at_fermi_level_with_spin_orbit_per_eV_per_atom": 0.57, "dimensions_of_bonding": 2, "is_polar": false, "nearest_neighbours_Å": {"Pt–Al": 2.59, "Ba–Pt": 3.23}, "neighbours": {"Ba": "4 Pt (3 at 3.23 and 1 at 3.33 Å)", "Pt": "3 Al at 2.59 Å, 3 Pt at 2.82 Å and 4 Ba (3 at 3.23 and 1 at 3.33 Å)", "Al": "6 Pt at 2.59 Å"}, "shortest_distances_of_other_pairs_Å": {"Ba–Al": 3.68}, "lowest_mixture_of_other_formulas": [{"formula": "BaPtAl", "space_group": "P2_13", "share_of_atoms": 0.6, "formation_energy_eV_per_atom": -0.884, "structure_is_by_analogy": true}, {"formula": "BaPt", "space_group": "P6_3/mmc", "share_of_atoms": 0.4, "formation_energy_eV_per_atom": -0.852, "structure_is_from": "the Materials Project"}], "energy_above_that_mixture_meV_per_atom": 61}, "notes_on_the_results": {"notes": ["DFT reaches this structure both by itself and after a learned potential has taken the relaxation's first steps. No distortion of lower symmetry was looked for, except any that an order of spins or orbitals brings, so the crystal may be unstable against one.", "In a separate calculation of its elastic constants at 0 K, a strain lowered the structure's energy, so it came out mechanically unstable. These values are for it undistorted.", "The strongest bonds, judged by their lengths, form layers, and the shortest contact between those is Ba–Ba at 4.31 Å.", "Another structure of this formula, one built by analogy with a form of Ca₂Pt₂Al, in space group C2/c, lies 29 meV per atom below the crystal. That structure has a formation energy of −0.840 eV per atom and 25.7 Å³ per atom, and is listed with 10 atoms in its primitive cell. On its own mesh of k-points, that structure's gap is zero in r²SCAN+rVV10.", "The magnetic order is undecided, since no order with opposed spins was tried. DFT often gives a metal weak moments that the real one lacks, so this one's may not be real.", "The Ba–Ba contact of 4.31 Å isn't counted as a bond, but is at most 5% longer than the bonds in Ba metal, so the crystal's bonding may well be three-dimensional after all."]}, "run_times": {"relaxation_and_ground_state": ["The learned potential PET-MAD, first guess at the structure, which DFT may not use (5 atoms): 13 s on 4 vCPUs (AMD EPYC).", "Our DFT code, r²SCAN+rVV10 single point, 6 runs (5 atoms): from 7 s (256 k-points, light settings) to 12 s (256 k-points, spin-polarised, light settings) on 4 vCPUs (AMD EPYC), summing to 55 s.", "Our DFT code, r²SCAN+rVV10 single point (5 atoms, 722 k-points, spin-polarised): 13 s on 16 vCPUs (AMD EPYC).", "Our DFT code, r²SCAN+rVV10 relaxation, 2 runs (5 atoms, 338 k-points, 7 steps): 9 s and 19 s (spin-polarised) on 16 vCPUs (AMD EPYC).", "Our DFT code, r²SCAN+rVV10 relaxation (5 atoms, 100 k-points, spin-polarised, 5 steps): 18 s on 4 vCPUs (AMD EPYC).", "Our DFT code, r²SCAN+rVV10 single point with band energies (5 atoms, 722 k-points, bands at 156 k-points, spin-polarised): 18 s on 16 vCPUs (AMD EPYC).", "Our DFT code, r²SCAN+rVV10 single point with density of states (5 atoms, 121 k-points, 968-point k-mesh for the density of states, spin-polarised): 11 s on 16 vCPUs (AMD EPYC).", "Our DFT code, r²SCAN+rVV10+SOC single point with density of states (5 atoms, 121 k-points, 968-point k-mesh for the density of states): 19 s on 16 vCPUs (AMD EPYC).", "Together these used 29 vCPU-minutes."]}}